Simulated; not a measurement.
{"formula": "Bi2S3", "space_group": "Pnma", "property": "an insulator's quasiparticle gap, as photoemission measures it", "method": {"name": "a repeat of G₀W₀, starting from the crystal as relaxed in r²SCAN+rVV10", "program": "VASP 6.6.1", "settings": {"start": "r²SCAN"}, "as_run": ["G₀W₀ was repeated only on a coarser k-mesh and with the smaller bases, with no estimate of the repeat's own error. The corrections for finer meshes and for the largest basis are our DFT code's in both results, and are unchecked."], "by_quantity": ["band gap, least direct gap: G₀W₀ from r²SCAN"], "the_first_calculation_in_general": "One step of many-body perturbation theory corrects a starting functional's band edges for screened exchange and correlation. Excitons, phonons and spin–orbit coupling, which usually lower absorption edges, are left out. Started from r²SCAN it averaged 0.1 eV above 24 simple solids' measured gaps, and started from HSE06 0.3, scattering by 0.2. From r²SCAN, shallow filled d levels left gaps too narrow, by 1.4 eV in CuCl and 0.5 in ZnO, probably partly because our basis is incomplete. Our DFT code calculates the quasiparticle levels. Our own scripts extrapolate them in plane waves and k-points, interpolate the corrections onto the crystal's denser bands, and for heavy atoms may estimate spin–orbit coupling from its effect in r²SCAN."}, "caution": "Some of these results are doubtful; see the notes after them.", "values": {"band_gap_by_G₀W₀_from_r²SCAN_in_eV": 2.02, "least_direct_gap_by_G₀W₀_from_r²SCAN_in_eV": 2.06, "excess_of_the_least_direct_gap_over_the_band_gap_by_G₀W₀_from_r²SCAN_in_eV": 0.04}, "structure": {"cell": {"a": 11.361, "b": 3.987, "c": 11.076}, "sites": [["Bi", "4c", 0.0132, 0.25, 0.1742], ["Bi", "4c", 0.3393, 0.25, 0.9672], ["S", "4c", 0.0491, 0.25, 0.6286], ["S", "4c", 0.2141, 0.25, 0.3067], ["S", "4c", 0.3784, 0.25, 0.5573]], "relaxed_in": "r²SCAN+rVV10", "starting_structure": "a measured one from the Crystallography Open Database"}, "notes_on_the_results": {"notes": ["VASP repeated G₀W₀ from r²SCAN on the ground state's structure, with its own PAW files, on 2 k-points. A band edge lies off that mesh, so the two codes are taken to differ there as they do on it. VASP also repeated the runs that extrapolate the basis, up to a cutoff of 165 eV in the screening, on a coarse mesh. The corrections for finer meshes and higher cutoffs are our DFT code's.", "Band gap by G₀W₀: 2.02 eV with VASP's runs in place of those of our DFT code, against 1.98 from our DFT code alone. The least direct gap is 2.06 eV, against 2.01.", "G₀W₀ was repeated only on a coarser k-mesh and with the smaller bases, with no estimate of the repeat's own error. The corrections for finer meshes and for the largest basis are our DFT code's in both results, and are unchecked."]}, "run_times": {"this_calculation": ["VASP, G₀W₀@r²SCAN quasiparticle energies with their ground state, 2 runs (20 atoms, 2 k-points): 21 min (1,264 bands, 100 eV screening cutoff) and 27 min (1,360 bands, 105 eV screening cutoff) on 16 vCPUs (AMD EPYC).", "VASP, G₀W₀@r²SCAN quasiparticle energies with their ground state (20 atoms, 2 k-points, 2,520 bands, 165 eV screening cutoff): 28 min on 60 vCPUs (Intel Xeon).", "Together these used 41 vCPU-hours."]}}